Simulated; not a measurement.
{"formula": "SrPd4Cu2Ga", "space_group": "R-3m", "property": "optical response and colour of a metal", "method": {"name": "r²SCAN", "program": "dft", "known_error": "In our tests on 21 metals, its reflectance near 633 nm missed the measured one by 4 percentage points in the median, but by 19 to 28 in copper, TiN and AuAl₂, and in an earlier test by 38 in VN."}, "notes": ["The spectrum is that of independent particles, without local fields or spin–orbit coupling. The free electrons' damping isn't calculated, but taken as 0.1 eV. The transitions between bands are smeared by 0.1 eV, and their lifetimes, which would smooth peaks and dips, are left out.", "A reflectance is a flat surface's at normal incidence, and the colour is that of its mirror reflection in daylight. They and ε are means over polarisations. The film is free-standing and has that mean ε, and the sunlight is AM1.5G. The sphere is far smaller than the wavelength, and a value for a range is a mean over photon energy.", "r²SCAN puts the filled d bands of Cu too high, so any transitions from them begin too low, in a true metal by some tenths of an eV.", "The lowest plasmon is taken as the first energy at which ε₁ rises through zero with an ε₂ under 2, or under 5 if that zero is sharp."], "values": {"unscreened_plasma_energy_of_free_electrons_eV": 4.18, "least_unscreened_plasma_energy_over_polarisations_eV": 3.18, "polarisation_of_plasmon_and_onset": "across c", "lowest_plasmon_eV": null, "interband_onset_eV": null, "reflectance_percent": {"450 nm": 51, "550 nm": 55, "633 nm": 58, "650 nm": 58}, "permittivity_at_633_nm": {"ε1": -6.0, "ε2": 13}, "interband_ε2": {"0.5 eV": 86, "0.75 eV": 56, "1 eV": 36, "1.25 eV": 19, "1.5 eV": 18, "2 eV": 13, "3 eV": 8.6, "5 eV": 4.8}, "plasmonic_quality_−ε1/ε2_at_633_nm": 0.45, "colour_CIELAB": {"L*": 79, "a*": 0, "b*": 4, "C*": 4}, "sunlight_absorbed_by_an_opaque_piece_percent": 37, "daylight_through_a_10_nm_film_percent": 33, "width_of_hyperbolic_range_eV": 0.0, "absorption_of_a_small_sphere_in_water_um2_per_um3": {"400 to 700 nm": 23, "700 to 1350 nm": 6.3}, "mean_interband_ε2_from_800_to_2500_nm": 40}, "structure": {"cell": {"a": 4.256, "c": 26.251}, "sites": [["Sr", "3a", 0, 0, 0], ["Pd", "6c", 0, 0, 0.133], ["Pd", "6c", 0, 0, 0.4073], ["Cu", "6c", 0, 0, 0.2388], ["Ga", "3b", 0, 0, 0.5]], "relaxed_in": "r²SCAN", "starting_structure": "a calculated one from the Alexandria database"}, "ground_state": {"method": "r²SCAN", "program": "dft", "energy_above_hull_meV_per_atom": 105, "magnetic_order": "none"}, "notes_on_the_results": {"notes": ["The free electrons' plasma energy is 4.18 eV (4.6 across c and 3.2 along c). The plasmon is given for light polarised across c, where the crystal conducts best. That polarisation's ε₁ first rises through zero at 6.26 eV, but with an ε₂ of 2.6 that is too damped to count as a plasmon. With such a loss a zero counts only if its width is under a fifth of its energy, and this one's width is 4.68 eV. That polarisation has no plasmon up to 24 eV.", "For light polarised across c, the ε₂ of the transitions between bands is already over 1 at 0.3 eV, the lowest energy that is looked at, so no onset is given.", "At 633 nm, by axis, ε is −9.7 + 14i across c and 1.3 + 12i along c. Depending on the polarisation, it reflects 65% across c and 43% along c, a contrast of 21 points by the unrounded values.", "The absorption of a small sphere of it in water has no strong, clear peak between 0.5 and 5 eV, but rises to 94 μm² per μm³ by 5 eV. The sphere's plasmon needs ε₁ near −3.5 and a small ε₂.", "From 6.26 eV to 6.88 eV, ε₁ is negative for one polarisation and positive for another, and that is the widest of several such stretches. But to count as hyperbolic it has to be larger in size than ε₂ in both, and no such range is 0.05 eV wide. Within that stretch it comes nearest at 6.66 eV, where ε is 0.48 + 2.5i across c and −0.60 + 3.4i along c."]}, "run_times": {"this_property": ["r²SCAN single point with independent-particle optics (8 atoms, 400 k-points, 135 bands, k·p interpolation between the k-points): 1.8 min on 4 vCPUs (Intel Xeon)."]}}